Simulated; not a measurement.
{"formula": "Li2MgPd3O8", "space_group": "R-3m", "property": "spin–orbit splittings at the band edges", "method": {"name": "r²SCAN with spin–orbit coupling", "program": "dft", "known_error": "In our tests on 11 semiconductors with no atom heavier than tellurium, r²SCAN's split-off energies were typically 5% under the measured ones (in Carrier and Wei, arXiv:cond-mat/0403409), while its gaps are usually too narrow, and its spin splittings have had only one test against measurement (Sakano et al., arXiv:1205.3005)."}, "notes": ["The bands, and so the gap, were made self-consistent with spin–orbit coupling, with no atom moved.", "The crystal has an inversion, which with time reversal keeps every level twofold, so no band's spins are split.", "Coordinates of k are in the reciprocal axes of the conventional cell.", "The remaining notes are on the crystal's structure and ground state.", "In our tests on compounds of Rh, Ir, Pd, Pt or Au with oxygen or a halogen, the gap in r²SCAN was typically 30 to 50% narrower than HSE06's, which may itself be too wide."], "values": {"r²SCAN_gap_without_the_coupling_eV": 1.43, "r²SCAN_gap_with_the_coupling_eV": 1.44, "valence_top_at": "zone-boundary point k = (0, 0.5, 1)", "conduction_bottom_at": "near k = (0, 0.46, 1.04)", "valence_spin_splitting_meV": 0, "valence_spin_splitting_coefficient_α_eV_Å": 0, "conduction_spin_splitting_meV": 0, "conduction_spin_splitting_coefficient_α_eV_Å": 0}, "structure": {"cell": {"a": 6.006, "c": 14.638}, "sites": [["Li", "6c", 0, 0, 0.3898], ["Mg", "3a", 0, 0, 0], ["Pd", "9d", 0.5, 0, 0.5], ["O", "6c", 0, 0, 0.2369], ["O", "18h", 0.1523, 0.8477, 0.09]], "relaxed_in": "r²SCAN", "starting_structure": "a guess, made by putting other elements into another crystal's structure, and relaxing or resizing it with learned potentials"}, "ground_state": {"method": "r²SCAN", "program": "dft", "energy_above_hull_meV_per_atom": 0, "magnetic_order": "none"}, "notes_on_the_results": {"notes": ["Without the coupling, neither edge is a threefold level that lies clear of the other bands, so no split-off energy is given."]}, "run_times": {"this_property": ["r²SCAN+SOC single point with band energies (14 atoms, 4×4×4 k-mesh, with a search for the band edges over many further k-points): 4 s on 16 vCPUs (AMD EPYC)."]}}